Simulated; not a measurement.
{"what": "The passage of one Al atom through monolayer 1H-MoTe₂ with one Te vacancy in the upper face.", "series": ["Metals through monolayer 1H-MoTe₂ with one Te vacancy in the upper face (the metal changes)", "Al through openings in monolayer 1H-MoTe₂ (the opening changes)", "Al through sheets with one chalcogen vacancy in the upper face (the sheet changes)"], "method": "Plane-wave PAW DFT in our DFT code, with a smooth cutoff about 450 eV, Gaussian smearing of 0.01 eV, a dipole correction and a search for lower electronic states at each minimum and top. Structures, and every value that names no other method, are from r²SCAN+rVV10 on Γ alone, at its own lattice constant. The values of HSE06+rVV10, rev-vdW-DF2, RPBE are single points at those structures, and not their own minima or saddles. HSE06's rVV10 has our DFT code's own fitted damping. RPBE has no dispersion. Each value under energies includes the change that r²SCAN+rVV10 gave on a Γ-centred 3×3 k-mesh. The periodic cell is neutral, with one guest, and the sheet free-standing, with no substrate, metal film or field. Energies are static, with no zero-point or thermal terms, and with collinear spin and no spin–orbit coupling.", "search": "The learned potential PET-MAD-S 1.6 proposed the structures: it dropped the atom on up to ten spots of each face (or of one, where they're alike) and put it at 16 random places in the sheet, all within 2.6 Å of the defect's middle, and relaxed 12 ways through, of which 2 had their minima relaxed in DFT. The minima and tops given here were then relaxed in r²SCAN+rVV10, with every atom free and the cell fixed, the tops by a climbing elastic band. The atom was also dropped into the widest channel in r²SCAN+rVV10 itself. The path is the lowest over all those hops, which may be joined through copies by symmetry. Hops that looked far lower than the highest weren't climbed. No path was tried on which the atom stays behind in place of one of the sheet's, so a lower route may exist.", "lab_check": "The barriers are unchecked, as we found no measured one for a metal's passage through a known opening. Against related measurements, mostly on supported sheets or bulk crystals, r²SCAN+rVV10 missed two of our marks. Taking a top under the free atom's energy plus 0.3 eV as passable, it gave 4 of 5 reported outcomes (3 of them inferred with DFT's help), but not the only one that was blocked, Au at bilayer silica. For K on graphene it gave a binding 46% (0.46 eV) stronger, and a height just over 7% lower, than those on graphite, against marks of 25% and 7%. It met our marks on 6 bond lengths in graphene's holes (1.2% off on average; 4 are EXAFS fits of N-doped carbon powders) and on adatoms' sites and magnetism (5 of 6 right, but not Co's site).", "known_errors": "The search can miss a lower path or minimum. A second one, with other random starts and twice the effort, moved 5 of 58 random cases' barriers by over 0.1 eV: one down by 0.4 eV (53%), and four up by 8 to 14%. Another learned potential led DFT to a barrier over 0.1 eV lower in 2 of 27 (by 4 to 5%), and to such a deeper minimum in 1 of 28 (by 7% of its binding). Cells about twice as large moved 10 barriers by 0.05 eV on average (1.5% of their mean, but 45% of the smallest), and their binding energies by up to 7%, though the cases that depend most on the k-mesh weren't among them. In 4 cases VASP, on the same structures, differed by up to 0.02 eV in the barrier (at most 8%) and up to 0.13 eV in the binding energy (29% of that one).", "definitions": "A minimum counts if the guest has pulled none of the sheet's atoms from its place and lies within 3.4 Å of the defect's axis, or else only where no other was found. A landing is the lowest such one that an atom dropped from that side relaxed into, which can lie within the sheet, or at which the proposed paths stopped at over 2.3 Å from the middle on that side, if the way from there has the same top. A barrier is the path's top over that landing, so it leaves out the energy to get away again afterwards. The binding energy is the free atom's and the empty sheet's, less that of the deepest minimum that counts, which needn't lie on the path. A height is over the sheet's middle plane, as that lies about the atom. The solid metal is fcc Al.", "empty_sheet": {"cell": "Mo21Te41", "unstrained_lattice_constant_A": 3.54, "faces_are_alike": false, "widest_straight_channel_radius_to_the_nuclei_A": 1.93, "cell_moment_muB": {"r²SCAN+rVV10": 0.0, "HSE06+rVV10": 0.0, "rev-vdW-DF2": 0.0, "RPBE": 0.0}, "highest_filled_and_lowest_empty_level_from_the_upper_vacuum_eV": {"r²SCAN+rVV10": [-5.1, -4.12], "HSE06+rVV10": [-5.35, -3.97]}, "about": "This is the lowest form that was found from starts near the plain cut. One whose atoms have hopped to other sites could be lower.", "largest_move_as_the_opening_relaxed_A": 0.22}, "free_atom_moment_muB": {"r²SCAN+rVV10": 1.0, "HSE06+rVV10": 1.0, "rev-vdW-DF2": 1.0, "RPBE": 1.0}, "energies": {"barrier_from_above_eV": {"r²SCAN+rVV10": 3.22, "HSE06+rVV10": 3.51, "rev-vdW-DF2": 3.19, "RPBE": 3.06}, "barrier_from_below_eV": {"r²SCAN+rVV10": 1.15, "HSE06+rVV10": 1.39, "rev-vdW-DF2": 1.23, "RPBE": 1.26}, "binding_energy_eV": {"r²SCAN+rVV10": 4.03, "HSE06+rVV10": 4.44, "rev-vdW-DF2": 3.67, "RPBE": 3.16}, "top_over_the_free_atom_eV": {"r²SCAN+rVV10": -0.81, "HSE06+rVV10": -0.93, "rev-vdW-DF2": -0.48, "RPBE": -0.11}, "deepest_minimum_over_the_solid_metal_eV": {"r²SCAN+rVV10": -0.3}, "top_over_the_solid_metal_eV": {"r²SCAN+rVV10": 2.92}, "deepest_minimum_over_an_adatom_on_the_perfect_sheet_eV": {"r²SCAN+rVV10": -2.57, "HSE06+rVV10": -2.69, "rev-vdW-DF2": -2.34, "RPBE": -2.23}, "top_over_an_adatom_on_the_perfect_sheet_eV": {"r²SCAN+rVV10": 0.65, "HSE06+rVV10": 0.82, "rev-vdW-DF2": 0.85, "RPBE": 0.83}}, "agreement": {"barrier_from_above": "The 4 functionals span 0.45 eV (14% of r²SCAN+rVV10's value), and agree on the sign.", "binding_energy": "The 4 functionals span 1.28 eV (32% of r²SCAN+rVV10's value), and agree on the sign.", "top_over_the_free_atom": "The 4 functionals span 0.82 eV (101% of r²SCAN+rVV10's value), and agree on the sign."}, "rates": {"about": "log₁₀ of the passages a second of an atom at the upper landing, by Arrhenius's law with an assumed, and not calculated, attempt frequency of 10¹³ per second. It leaves out getting away on the far side, and the atom's leaving by easier ways.", "at_100_C": {"r²SCAN+rVV10": -30.5, "HSE06+rVV10": -34.4, "rev-vdW-DF2": -30.1, "RPBE": -28.3, "spread_in_decades": 6.1}, "at_400_C": {"r²SCAN+rVV10": -11.1, "HSE06+rVV10": -13.3, "rev-vdW-DF2": -10.9, "RPBE": -9.9, "spread_in_decades": 3.4}}, "landing_from_above": {"height_A": 1.16, "nearest_neighbours_A": {"Mo": [2.5, 2.56, 2.6]}, "guest_hirshfeld_moment_muB": 0.06, "guest_bader_charge_e": 1.26, "largest_move_of_a_sheet_atom_A": 0.39, "cell_moment_muB": {"r²SCAN+rVV10": 1.0, "HSE06+rVV10": 1.0, "rev-vdW-DF2": 1.0, "RPBE": 1.0}, "highest_filled_and_lowest_empty_level_from_the_upper_vacuum_eV": {"r²SCAN+rVV10": [-5.0, -4.59], "HSE06+rVV10": [-5.24, -4.5]}}, "landing_from_below": {"height_A": -3.68, "nearest_neighbours_A": {"Te": [2.86, 2.87, 2.89]}, "guest_hirshfeld_moment_muB": 0.0, "guest_bader_charge_e": 0.75, "largest_move_of_a_sheet_atom_A": 0.19, "cell_moment_muB": {"r²SCAN+rVV10": 1.0, "HSE06+rVV10": 1.0, "rev-vdW-DF2": 1.0, "RPBE": 1.0}, "highest_filled_and_lowest_empty_level_from_the_upper_vacuum_eV": {"r²SCAN+rVV10": [-4.78, -4.07], "HSE06+rVV10": [-5.23, -3.97]}}, "top_of_the_path": {"height_A": -2.51, "nearest_neighbours_A": {"Te": [2.5, 2.5, 2.54], "Mo": [2.72]}, "guest_hirshfeld_moment_muB": 0.19, "guest_bader_charge_e": 1.67, "sheet_bonds_opened": ["Mo–Te from 2.71 to 3.84 Å"], "largest_move_of_a_sheet_atom_A": 0.75, "cell_moment_muB": {"r²SCAN+rVV10": 1.0, "HSE06+rVV10": 1.0, "rev-vdW-DF2": 1.0, "RPBE": 1.0}, "highest_filled_and_lowest_empty_level_from_the_upper_vacuum_eV": {"r²SCAN+rVV10": [-4.82, -4.36], "HSE06+rVV10": [-5.11, -4.27]}, "energy_of_bending_the_sheet_alone_eV": 2.59}, "path": {"about": "From above to below, in r²SCAN+rVV10, without the finer mesh. Energies count from the landing from above, and the images' include the smearing's entropy.", "steps": [{"minimum_eV": 0.0, "height_A": 1.16, "nearest_neighbours_A": {"Mo": [2.5, 2.56, 2.6]}}, {"hop": "not climbed, as it looked far lower than the highest"}, {"minimum_eV": 1.23, "height_A": 0.89, "nearest_neighbours_A": {"Te": [2.55, 2.77], "Mo": [2.56, 2.69, 2.75]}}, {"hop": "climbed", "top_eV": 3.17, "images_height_A": [0.89, 0.43, -0.2, -0.62, -1.02, -1.69, -2.51, -3.27, -3.68], "images_eV": [1.23, 1.29, 1.41, 1.89, 2.14, 2.86, 3.17, 2.37, 2.04], "images_cell_moment_muB": [1.0, 1.0, 1.0, 1.0, 1.0, 1.0, 1.0, 1.0, 1.0]}, {"minimum_eV": 2.04, "height_A": -3.68, "nearest_neighbours_A": {"Te": [2.86, 2.87, 2.89]}}], "crosses_this_far_from_the_axis_A": 2.0, "higher_paths_tops_eV": [3.76]}, "structures": {"about": "Cartesian positions in Å, from r²SCAN+rVV10, of the guest and of 24 of the sheet's atoms about its way.", "cell": [[15.928, 3.065, 0.0], [-10.619, 12.261, 0.0], [0.0, 0.0, 18.0]], "empty": ["Mo -1.62 0.94 -0.09", "Te 0.00 0.00 -2.02", "Mo -3.53 4.06 0.01", "Te -1.71 2.95 1.76", "Te -1.78 3.03 -1.82", "Mo 3.49 -2.02 -0.03", "Mo 1.62 0.93 -0.09", "Te 3.41 0.00 1.76", "Te 3.51 0.03 -1.82", "Mo 0.00 4.03 -0.03", "Te 1.71 2.94 1.76", "Te 1.78 3.02 -1.81", "Te -5.26 -3.04 1.79", "Mo -3.49 -2.02 -0.03", "Te -1.70 -2.95 1.76", "Te -1.73 -3.06 -1.82", "Mo -5.28 1.03 0.02", "Te -3.40 0.01 1.76", "Te -3.51 0.03 -1.81", "Te -5.29 3.06 1.82", "Te -5.32 3.07 -1.76", "Mo -0.01 -1.87 -0.09", "Te 1.69 -2.94 1.76", "Te 1.72 -3.06 -1.81"], "landing_from_above": ["Al -0.11 0.01 1.21", "Mo -1.94 1.14 -0.07", "Te -0.02 0.00 -1.69", "Mo -3.50 4.12 -0.01", "Te -1.77 3.06 1.82", "Te -1.79 3.13 -1.88", "Mo 3.48 -2.02 -0.02", "Mo 1.91 1.04 -0.06", "Te 3.51 -0.03 1.82", "Te 3.59 -0.02 -1.87", "Mo -0.03 4.03 -0.01", "Te 1.74 3.02 1.79", "Te 1.78 3.08 -1.84", "Te -5.28 -3.05 1.76", "Mo -3.48 -1.99 -0.01", "Te -1.73 -3.03 1.80", "Te -1.77 -3.09 -1.84", "Mo -5.32 0.98 0.00", "Te -3.52 0.02 1.82", "Te -3.60 0.00 -1.87", "Te -5.30 3.06 1.77", "Te -5.31 3.07 -1.76", "Mo 0.07 -2.20 -0.06", "Te 1.79 -3.05 1.83", "Te 1.82 -3.11 -1.88"], "landing_from_below": ["Al -1.79 1.06 -3.82", "Mo -1.77 0.94 -0.20", "Te 0.07 -0.01 -1.93", "Mo -3.55 4.08 0.00", "Te -1.72 2.92 1.69", "Te -1.77 3.13 -1.84", "Mo 3.49 -2.01 -0.01", "Mo 1.78 1.01 -0.13", "Te 3.44 0.01 1.78", "Te 3.59 0.00 -1.85", "Mo 0.04 4.07 -0.03", "Te 1.74 2.96 1.76", "Te 1.81 3.10 -1.85", "Te -5.27 -3.05 1.79", "Mo -3.50 -2.05 -0.04", "Te -1.72 -2.96 1.78", "Te -1.75 -3.10 -1.85", "Mo -5.29 1.02 0.00", "Te -3.42 0.00 1.73", "Te -3.63 -0.04 -1.89", "Te -5.29 3.05 1.81", "Te -5.34 3.09 -1.78", "Mo -0.04 -1.96 -0.10", "Te 1.69 -2.95 1.77", "Te 1.75 -3.08 -1.81"], "top_of_the_path": ["Al -1.89 0.84 -2.73", "Mo -1.09 0.97 -0.13", "Te 0.36 -0.17 -2.31", "Mo -3.60 4.08 0.00", "Te -1.68 2.95 1.69", "Te -1.74 3.20 -1.80", "Mo 3.51 -2.02 0.01", "Mo 1.55 1.07 -0.09", "Te 3.36 0.04 1.76", "Te 3.58 0.06 -1.73", "Mo 0.09 4.11 -0.01", "Te 1.70 2.98 1.83", "Te 1.85 3.10 -1.81", "Te -5.23 -3.02 1.77", "Mo -3.55 -2.11 -0.17", "Te -1.73 -2.91 1.68", "Te -1.77 -3.13 -1.94", "Mo -5.35 1.04 -0.07", "Te -3.24 0.06 1.44", "Te -4.08 -0.25 -2.21", "Te -5.27 3.00 1.82", "Te -5.36 3.09 -1.81", "Mo -0.07 -1.91 -0.23", "Te 1.61 -2.93 1.70", "Te 1.80 -3.14 -1.80"]}, "run_times": ["relaxation with r²SCAN+rVV10 in our DFT code (3 atoms): 9 s on 8 vCPUs (AMD EPYC).", "starting structures, relaxed by the learned potential PET-MAD-S 1.6 (62 atoms): 33 s on 4 vCPUs (AMD EPYC).", "r²SCAN+rVV10 relaxations in our DFT code, with searches for lower electronic states, 23 runs (62 to 63 atoms): 121 to 601 s each on 16 vCPUs (AMD EPYC).", "a search for resting places and paths, by the learned potential PET-MAD-S 1.6 (63 atoms): 718 s on 8 vCPUs (AMD EPYC).", "r²SCAN+rVV10 climbing elastic band in our DFT code, with a search for lower electronic states at its top, 2 runs (63 atoms): 2,944 to 5,591 s each on 16 vCPUs (AMD EPYC).", "single points in our DFT code, with searches for lower electronic states, by r²SCAN+rVV10, rev-vdW-DF2, RPBE, 5 runs (1 to 63 atoms): 148 to 1,366 s each on 16 vCPUs (AMD EPYC).", "HSE06+rVV10 single point in our DFT code, started from r²SCAN+rVV10's, with searches for lower electronic states, 5 runs (1 to 63 atoms): 21 to 58 s each on one H200.", "single points in our DFT code, with searches for lower electronic states, by r²SCAN+rVV10 (62 atoms): 461 s on 16 vCPUs (AMD EPYC).", "r²SCAN+rVV10 relaxation of the solid metal in our DFT code (1 atoms): 6 s on 8 vCPUs (AMD EPYC)."]}